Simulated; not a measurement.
{"material": "amorphous SiO₂/largely crystalline HfO₂ with an oxide layer of 50% Ga and 50% Gd", "family": "dipole layers between amorphous silica and largely crystalline hafnia", "design": {"dopant": "Ga", "codopant": "Gd", "share": 50}, "added_cations_1e14_per_cm2": {"Ga": 3.63, "Gd": 3.63}, "method": "Learned potentials made this structure. NEP89 quenched the two films, and PET-MAD relaxed them, and then, with every mass set to 25 u, melted the middle of the stack at 5000 K, held it at 3200 K for 4.5 ps, cooled it to 1400 K in 9 ps and then to 100 K, and relaxed it. r²SCAN in VASP at 420 eV (PAW, Γ point, dipole correction) then relaxed it for up to 12 steps, towards 0.12 eV/Å. Atoms tagged 0 stayed where the potentials put them, and those tagged 2 moved as one body. A threshold shift is the vacuum step of a blank, which is the same stack with a layer of HfO₂, less this stack's. The learned potential is poor for open 4f shells, so it melted Y in place of Gd, and only the DFT relaxation tells the two apart. There Gd is trivalent, with its 4f electrons held in the core, so their levels are left out of the gap. Our DFT code has no PAW file of Eu, Gd or Yb with 4f in the core, so VASP calculated these cells. The undoped ones are our DFT code's.", "check_against_measurements": "This method missed its check: for six elements, differences between mean shifts were 0.32 V off, where 0.25 was allowed and predicting no change gives 0.44. That supports a large change's direction, and not its size. The other quantities are unchecked. No measured shift was compared for Ga. Measured with Gd alone, in other stacks: about −0.35 V from a cap of unknown dose, though +0.11 V without the gate's silicon overlayer (Caraveo-Frescas et al., Applied Physics Letters, 2012).", "limits": "There is no silicon channel, gate metal or fixed charge, and the layer was put at the interface by hand. The potentials have no explicit long-range electrostatics. PET-MAD's energies favour large dipoles more than r²SCAN's do, so it probably exaggerates differences between layers. The slab's free faces can set its gap. The melt's height is fixed by an assumed volume for each oxide, which the added thickness mostly repeats.", "note": "This is one small glass. Its step scatters from glass to glass by 0.6 to 1.2 V, depending on the layer, so only the mean of many is a prediction. A state's shares are of its weight inside VASP's PAW spheres, and another division would give other shares.", "zero_of_the_shifts": "The blank only adds HfO₂ to HfO₂, which should shift nothing, yet its vacuum step lies 0.26 ± 0.05 V from that of the stack with no layer, for an unknown cause. So the zero of these shifts is unsure by about that much, and those from the blank were mostly more negative than the measured ones. This layer's mean shift is negative from the blank and positive from the stack with no layer, so the calculation doesn't show which way it moves a threshold.", "threshold_shift_of_all_cells_V": {"mean": -0.247, "standard_error": 0.072, "cells": 127, "mean_from_the_stack_with_no_layer": 0.017}, "r2SCAN": {"vacuum_step_hafnia_less_silica_eV": -1.365, "slab_gap_eV": 4.211, "highest_filled_state_shares": {"O": 0.92, "Si": 0.0, "Hf": 0.05, "Gd": 0.02, "Ga": 0.0}, "lowest_empty_state_shares": {"O": 0.16, "Si": 0.0, "Hf": 0.84, "Gd": 0.0, "Ga": 0.0}, "threshold_shift_V": 0.591, "largest_force_left_eV_per_angstrom": 0.274, "dopants": {"Ga": {"effective_coordination_number": 3.88, "oxygen_bond_angstrom": 1.862, "share_of_its_oxygens_on_Si": 0.14, "share_of_its_oxygens_on_Hf": 0.64}, "Gd": {"effective_coordination_number": 5.58, "oxygen_bond_angstrom": 2.312, "share_of_its_oxygens_on_Si": 0.38, "share_of_its_oxygens_on_Hf": 0.57}}, "Si_O_Si_bridges": 42, "oxygens_on_one_Si": 12, "O_O_bonds": 0}, "structure_from_the_learned_potentials": {"cell_angstrom": [10.5, 10.5, 29.0], "elements": "O O O O O O Si O O O O Si O Si O O O O O O Si Si O O O Si O O Si Si O O Si O O O Si Si O O O Si O Si O Si O O O O O Si Si Si O O Si Si O Si O Si O Si O O O Si O O O Si O O O Hf O O O Hf Hf Hf O O O Hf Hf O O O O O O O O O O O Hf O O Hf O Hf O Hf O O Hf Hf O O Hf O O Hf Hf Hf O O O O O Hf Hf Hf O O O O O O Hf O O O Hf Hf O O Hf Hf O O Gd O Gd O O Ga O O Gd O Ga O O O Ga Gd Ga O O O", "tags": "10001101011011010100010001101011110100110100101110011000110110110010001012112222121121221212222111111221211221212112211222212111121221121112221211111111111111111111", "positions_angstrom": [[0.372, 4.806, 13.06], [0.661, 9.747, 8.318], [6.392, 0.08, 6.053], [7.056, 6.276, 7.943], [9.422, 1.105, 11.88], [6.611, 4.33, 9.837], [3.548, 4.322, 8.565], [1.323, 1.647, 12.875], [1.014, 5.761, 5.695], [3.635, 8.453, 13.132], [6.198, 8.717, 13.016], [2.032, 4.522, 5.994], [4.108, 6.147, 12.264], [6.49, 9.339, 10.083], [0.21, 8.219, 6.2], [8.64, 2.013, 9.568], [8.786, 9.761, 7.043], [3.713, 5.307, 9.826], [6.623, 9.384, 8.467], [3.448, 2.837, 9.212], [7.683, 5.137, 8.874], [4.836, 9.391, 12.442], [4.848, 4.446, 7.596], [6.923, 8.059, 6.118], [3.56, 4.6, 5.342], [0.641, 7.028, 9.575], [6.832, 5.263, 12.445], [0.083, 6.417, 8.107], [1.728, 9.808, 9.507], [8.781, 2.547, 8.067], [7.265, 7.977, 10.413], [2.529, 4.079, 11.907], [3.892, 6.936, 13.667], [5.182, 6.79, 14.656], [0.452, 0.403, 5.94], [0.407, 3.052, 10.909], [10.4, 6.648, 6.496], [6.131, 1.59, 6.62], [0.954, 5.707, 10.526], [9.945, 7.924, 10.201], [1.228, 3.154, 5.545], [0.929, 4.454, 11.582], [7.602, 1.926, 7.18], [0.953, 1.858, 6.506], [1.888, 8.153, 9.71], [5.069, 4.354, 5.989], [8.601, 5.787, 10.062], [5.021, 9.252, 10.782], [7.3, 2.638, 11.761], [2.431, 1.623, 7.116], [10.278, 2.245, 7.56], [0.469, 1.499, 11.521], [8.105, 1.456, 10.984], [3.51, 1.493, 8.308], [5.62, 2.829, 5.669], [5.017, 1.381, 7.774], [8.62, 7.237, 10.833], [6.55, 4.044, 11.457], [8.871, 6.285, 6.01], [3.841, 4.871, 11.371], [1.089, 0.268, 10.662], [7.275, 6.494, 6.351], [8.696, 7.273, 12.418], [1.266, 9.154, 15.881], [2.263, 4.556, 7.606], [8.531, 4.134, 7.935], [7.209, 0.16, 10.721], [10.399, 9.663, 6.872], [6.222, 5.468, 5.596], [3.064, 0.186, 9.117], [2.775, 6.194, 14.61], [7.186, 9.444, 6.932], [2.562, 10.104, 18.926], [4.063, 10.151, 23.646], [7.309, 3.423, 19.406], [9.296, 7.515, 19.55], [9.299, 2.504, 21.644], [7.559, 7.711, 23.6], [7.565, 10.153, 23.648], [5.81, 3.752, 23.228], [5.999, 1.693, 19.452], [7.562, 1.093, 22.123], [7.961, 1.035, 19.832], [9.007, 6.747, 17.653], [4.06, 2.458, 23.595], [9.165, 10.38, 18.249], [4.065, 6.338, 22.122], [9.312, 10.474, 21.834], [7.409, 4.142, 16.608], [4.059, 4.901, 23.654], [0.03, 9.057, 19.371], [2.305, 2.498, 21.643], [0.565, 4.898, 23.658], [9.307, 7.752, 21.642], [5.814, 10.475, 21.831], [7.876, 8.886, 18.953], [9.717, 1.759, 17.77], [2.851, 1.643, 17.343], [2.202, 1.691, 19.329], [1.235, 3.462, 19.077], [0.387, 1.197, 20.053], [5.814, 9.003, 23.22], [5.808, 2.501, 21.64], [7.089, 6.99, 13.57], [7.56, 4.903, 23.658], [9.438, 2.72, 19.484], [0.126, 5.072, 16.074], [0.555, 2.456, 23.598], [9.309, 3.753, 23.232], [5.921, 8.038, 19.214], [5.814, 5.222, 21.838], [5.45, 10.188, 18.976], [7.562, 6.341, 22.128], [3.973, 7.597, 19.581], [5.364, 8.502, 17.201], [2.316, 9.0, 23.221], [0.566, 6.335, 22.125], [9.448, 7.431, 15.847], [4.05, 1.629, 20.072], [2.321, 7.747, 21.636], [7.554, 2.46, 23.601], [4.069, 7.709, 23.594], [9.313, 5.226, 21.846], [2.031, 8.235, 19.489], [4.062, 1.089, 22.12], [0.949, 5.173, 18.113], [0.59, 6.472, 19.958], [1.331, 0.026, 15.087], [5.303, 0.175, 15.74], [0.57, 7.706, 23.592], [1.89, 6.978, 17.909], [2.314, 5.22, 21.836], [9.313, 9.004, 23.226], [5.451, 2.117, 17.669], [4.655, 2.879, 15.04], [0.563, 10.147, 23.651], [7.452, 5.091, 18.356], [4.119, 10.375, 17.402], [9.496, 4.595, 18.719], [2.31, 10.472, 21.832], [0.561, 1.088, 22.125], [2.311, 3.752, 23.228], [5.786, 6.212, 18.12], [5.815, 7.75, 21.636], [0.299, 1.788, 14.844], [7.777, 0.186, 16.797], [3.536, 2.213, 13.241], [4.482, 0.426, 12.754], [8.493, 5.984, 14.773], [6.61, 9.415, 16.11], [0.737, 7.824, 15.081], [10.319, 9.285, 16.803], [6.635, 2.072, 15.865], [2.79, 8.947, 16.509], [3.355, 3.142, 16.333], [7.761, 8.326, 15.203], [2.873, 4.708, 17.179], [7.509, 6.528, 20.009], [1.366, 5.015, 14.612], [3.918, 6.736, 16.817], [8.848, 4.348, 15.467], [8.791, 2.662, 14.841], [1.983, 3.247, 14.938], [4.927, 3.682, 11.701]]}, "structure_after_r2SCAN": {"cell_angstrom": [10.5, 10.5, 29.0], "elements": "O O O O O O Si O O O O Si O Si O O O O O O Si Si O O O Si O O Si Si O O Si O O O Si Si O O O Si O Si O Si O O O O O Si Si Si O O Si Si O Si O Si O Si O O O Si O O O Si O O O Hf O O O Hf Hf Hf O O O Hf Hf O O O O O O O O O O O Hf O O Hf O Hf O Hf O O Hf Hf O O Hf O O Hf Hf Hf O O O O O Hf Hf Hf O O O O O O Hf O O O Hf Hf O O Hf Hf O O Gd O Gd O O Ga O O Gd O Ga O O O Ga Gd Ga O O O", "tags": "10001101011011010100010001101011110100110100101110011000110110110010001012112222121121221212222111111221211221212112211222212111121221121112221211111111111111111111", "positions_angstrom": [[0.408, 4.767, 13.014], [0.661, 9.747, 8.318], [6.392, 0.08, 6.053], [7.056, 6.276, 7.943], [9.438, 1.049, 11.836], [6.624, 4.311, 9.822], [3.548, 4.322, 8.565], [1.332, 1.653, 12.9], [1.014, 5.761, 5.695], [3.75, 8.397, 13.182], [6.321, 8.643, 13.012], [2.032, 4.522, 5.994], [4.219, 6.151, 12.181], [6.504, 9.301, 10.08], [0.21, 8.219, 6.2], [8.628, 2.002, 9.557], [8.786, 9.761, 7.043], [3.72, 5.325, 9.801], [6.623, 9.384, 8.467], [3.448, 2.837, 9.212], [7.683, 5.137, 8.874], [4.944, 9.324, 12.468], [4.848, 4.446, 7.596], [6.923, 8.059, 6.118], [3.56, 4.6, 5.342], [0.673, 7.017, 9.556], [6.918, 5.19, 12.421], [0.083, 6.417, 8.107], [1.736, 9.793, 9.507], [8.781, 2.547, 8.067], [7.3, 7.947, 10.394], [2.559, 4.098, 11.872], [4.031, 6.86, 13.623], [5.348, 6.667, 14.57], [0.452, 0.403, 5.94], [0.45, 3.003, 10.878], [10.4, 6.648, 6.496], [6.131, 1.59, 6.62], [0.963, 5.684, 10.493], [9.978, 7.929, 10.156], [1.228, 3.154, 5.545], [0.95, 4.417, 11.531], [7.602, 1.926, 7.18], [0.953, 1.858, 6.506], [1.92, 8.135, 9.672], [5.069, 4.354, 5.989], [8.627, 5.774, 10.037], [5.055, 9.172, 10.803], [7.305, 2.581, 11.753], [2.431, 1.623, 7.116], [10.278, 2.245, 7.56], [0.488, 1.462, 11.553], [8.124, 1.41, 10.967], [3.51, 1.493, 8.308], [5.62, 2.829, 5.669], [5.017, 1.381, 7.774], [8.669, 7.226, 10.788], [6.579, 3.992, 11.432], [8.871, 6.285, 6.01], [3.88, 4.867, 11.334], [1.119, 0.223, 10.695], [7.275, 6.494, 6.351], [8.796, 7.226, 12.367], [1.478, 8.971, 15.648], [2.263, 4.556, 7.606], [8.531, 4.134, 7.935], [7.22, 0.118, 10.713], [10.399, 9.663, 6.872], [6.222, 5.468, 5.596], [3.064, 0.186, 9.117], [2.966, 6.024, 14.539], [7.186, 9.444, 6.932], [2.774, 9.925, 18.714], [4.276, 9.919, 23.383], [7.503, 3.19, 19.112], [9.502, 7.311, 19.316], [9.512, 2.272, 21.382], [7.772, 7.478, 23.338], [7.778, 9.921, 23.386], [6.023, 3.52, 22.966], [6.205, 1.485, 19.196], [7.775, 0.861, 21.861], [8.194, 0.831, 19.564], [9.202, 6.546, 17.457], [4.274, 2.226, 23.333], [9.364, 10.171, 18.038], [4.278, 6.106, 21.86], [9.525, 10.242, 21.572], [7.563, 3.98, 16.371], [4.272, 4.669, 23.391], [0.24, 8.848, 19.138], [2.518, 2.266, 21.381], [0.778, 4.666, 23.396], [9.52, 7.52, 21.38], [6.027, 10.243, 21.569], [8.087, 8.678, 18.728], [10.014, 1.539, 17.5], [2.961, 1.452, 17.12], [2.394, 1.482, 19.114], [1.354, 3.229, 18.89], [0.581, 0.953, 19.806], [6.028, 8.771, 22.958], [6.021, 2.269, 21.378], [7.216, 6.903, 13.511], [7.773, 4.67, 23.395], [9.671, 2.506, 19.232], [0.278, 4.948, 15.938], [0.768, 2.224, 23.336], [9.522, 3.52, 22.97], [6.148, 7.848, 18.98], [6.027, 4.99, 21.576], [5.673, 9.998, 18.764], [7.775, 6.109, 21.866], [4.158, 7.423, 19.225], [5.585, 8.347, 17.007], [2.529, 8.768, 22.959], [0.779, 6.103, 21.863], [9.677, 7.214, 15.658], [4.26, 1.418, 19.817], [2.534, 7.515, 21.374], [7.768, 2.227, 23.339], [4.282, 7.476, 23.331], [9.526, 4.993, 21.584], [2.221, 8.062, 19.234], [4.275, 0.857, 21.858], [1.131, 4.986, 17.949], [0.781, 6.246, 19.735], [1.544, -0.172, 14.832], [5.485, -0.008, 15.536], [0.784, 7.474, 23.33], [1.982, 6.826, 17.67], [2.527, 4.988, 21.573], [9.526, 8.772, 22.964], [5.552, 1.874, 17.434], [4.81, 2.786, 14.886], [0.776, 9.915, 23.389], [7.676, 4.889, 18.118], [4.342, 10.219, 17.195], [9.684, 4.378, 18.491], [2.523, 10.24, 21.57], [0.774, 0.856, 21.863], [2.524, 3.519, 22.966], [6.05, 6.054, 17.911], [6.028, 7.518, 21.374], [0.506, 1.619, 15.118], [7.979, 0.036, 16.626], [3.569, 2.131, 13.134], [4.63, 0.367, 12.754], [8.638, 5.837, 14.621], [6.817, 9.26, 15.91], [0.943, 7.633, 14.865], [10.525, 9.112, 16.576], [6.798, 1.908, 15.574], [2.988, 8.786, 16.323], [3.574, 3.007, 16.239], [8.0, 8.158, 15.082], [3.072, 4.524, 17.164], [7.746, 6.306, 19.783], [1.518, 4.896, 14.485], [4.103, 6.577, 16.72], [9.02, 4.183, 15.221], [9.02, 2.465, 14.694], [2.149, 3.156, 14.901], [4.95, 3.665, 11.656]]}, "run_times": ["melt and quench of 2 cells with the learned potential PET-MAD, 64 runs (164 atoms): 2,057 to 6,006 s each on 4 vCPUs (AMD EPYC, Intel Xeon).", "r²SCAN relaxation in VASP, 128 runs (164 atoms): 803 to 10,857 s each on 16 vCPUs (AMD EPYC, Intel Xeon).", "HSE06 single point in VASP, 4 runs (164 atoms): 1,574 to 2,315 s each on 16 vCPUs (AMD EPYC, Intel Xeon)."]}